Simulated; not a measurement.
{"formula": "AgPS3", "space_group": "C2/m", "property": "electric field gradients and quadrupole couplings", "method": {"name": "r²SCAN", "program": "dft", "known_error": "In our tests on 74 crystals, 83 quadrupole couplings of various elements lay typically 10% from the measured ones, and within 25% four times in five, though small ones can be far off."}, "notes": ["The gradients are for atoms at rest. Vzz is the tensor's principal value of largest size. A coupling is the size of eQVzz/h, for the isotope's tabulated quadrupole moment Q (Stone, IAEA, INDC(NDS)-0833, 2021). A site's number counts its element's sites in the structure's order.", "The remaining notes are on the crystal's structure and ground state.", "r²SCAN puts Cu's and Ag's filled d levels too high, so such a compound's gap is typically 0.6 to 1.1 eV too narrow, and can close."], "caution": "The crystal's structure or ground state is in some doubt; see the notes after the results.", "values": {"sites": {"Ag": {"Vzz_1e21_V_per_m2": 8.54, "asymmetry": 0.02}, "P": {"Vzz_1e21_V_per_m2": -3.69, "asymmetry": 0.58}, "S1": {"Vzz_1e21_V_per_m2": -21.3, "asymmetry": 0.63, "Vzz_axis": "at 90° to its shortest bond (to P)", "isotope": "33S", "quadrupole_coupling_size_MHz": 35.7, "highest_NQR_line_MHz": 19.0}, "S2": {"Vzz_1e21_V_per_m2": 18.5, "asymmetry": 0.06, "Vzz_axis": "towards a neighbouring P", "isotope": "33S", "quadrupole_coupling_size_MHz": 31.0, "highest_NQR_line_MHz": 15.5}, "S3": {"Vzz_1e21_V_per_m2": 18.0, "asymmetry": 0.25, "Vzz_axis": "towards a neighbouring P", "isotope": "33S", "quadrupole_coupling_size_MHz": 30.1, "highest_NQR_line_MHz": 15.2}}}, "structure": {"cell": {"a": 11.596, "b": 7.023, "c": 7.058, "beta": 129.25}, "sites": [["Ag", "4g", 0, 0.2298, 0], ["P", "4i", 0.1524, 0, 0.5886], ["S", "4h", 0, 0.2215, 0.5], ["S", "4i", 0.2, 0, 0.3599], ["S", "4i", 0.3228, 0, 0.9469]], "relaxed_in": "r²SCAN", "starting_structure": "a measured one from the Crystallography Open Database"}, "ground_state": {"method": "r²SCAN", "program": "dft", "energy_above_hull_meV_per_atom": 6, "magnetic_order": "none"}, "notes_on_the_results": {"notes": ["By Löwdin's projections, S1's p orbital along the axis of Vzz holds 1.82 electrons, and the two across it 1.26 each on average; S2's p orbital along the axis of Vzz holds 1.17 electrons, and the two across it 1.74 each on average; S3's p orbital along the axis of Vzz holds 1.17 electrons, and the two across it 1.73 each on average. These counts move charge from anions to cations, so they compare only between sites with like neighbours, and to about 0.03 electron. They can explain a change of tens of percent in a gradient, but no smaller one.", "The remaining notes are on the crystal's structure and ground state.", "Its volume ends 5% larger than in the measured structure from which it began, which is beyond the usual error."]}, "run_times": {"this_property": ["r²SCAN single point with electric field gradients (10 atoms, 192 k-points): 12 s on 4 vCPUs (Intel Xeon).", "r²SCAN single point (10 atoms, 192 k-points): 27 s on 4 vCPUs (Intel Xeon).", "Together these used 2.6 vCPU-minutes."]}}